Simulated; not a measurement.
{"formula": "TiV7", "space_group": "R-3m", "property": "plasma frequency and Fermi velocity", "method": {"name": "r²SCAN", "program": "The DFT code and BoltzTraP2 26.3.1", "known_error": "In our tests on 28 metals, its plasma frequencies missed the measured ones by 13% in the median and were mostly too high, most of all in the magnets Fe and FeSn, at 1.7 and 2.6 times the measured."}, "notes": ["BoltzTraP2 interpolated the bands from 125 irreducible k-points. The sums over the Fermi surface are at 300 K, without spin–orbit coupling. The plasma frequency is Drude's, unscreened. All electrons are taken to have one mean free path λ, which isn't calculated. Correlations that make electrons heavier are left out.", "These are the figures of the magnetic order that is given, and can change much with that order.", "The remaining notes are on the crystal's structure and ground state.", "r²SCAN can give a metal moments that are too large, or that the real one lacks, and can choose the wrong order."], "caution": "The crystal's structure or ground state is in some doubt; see the notes after the results.", "values": {"plasma_frequency_eV": 4.95, "rms_fermi_velocity_1e5_m_per_s": 3.14, "resistivity_times_mean_free_path_1e-16_ohm_m2": 6.72, "lowest_plasma_frequency_eV": 4.92, "highest_plasma_frequency_eV": 4.96, "resistivity_times_mean_free_path_along_best_axis_1e-16_ohm_m2": 6.68, "resistivity_times_mean_free_path_along_worst_axis_1e-16_ohm_m2": 6.78}, "structure": {"cell": {"a": 8.591, "c": 10.581}, "sites": [["Ti", "6c", 0, 0, 0.1286], ["V", "6c", 0, 0, 0.3793], ["V", "18h", 0.1634, 0.8366, 0.4565], ["V", "18h", 0.1638, 0.8362, 0.7071]], "relaxed_in": "r²SCAN", "starting_structure": "a calculated one from the Alexandria database"}, "ground_state": {"method": "r²SCAN", "program": "dft", "energy_above_hull_meV_per_atom": 28, "magnetic_order": "antiferromagnetic", "kind_of_order_is_decided_in_this_method": false}, "notes_on_the_results": {"notes": ["The plasma frequency is 4.96 eV in the ab plane and 4.92 along c, with a root mean square of 4.95. On their own k-mesh, these sums have 1.34 states per eV and atom at the Fermi level.", "The resistivity times λ is 6.68 × 10⁻¹⁶ Ω m² in the ab plane and 6.78 along c, with a harmonic mean of 6.72.", "The remaining notes are on the crystal's structure and ground state.", "The magnetic order is undecided, since the lowest states are too close to rank with confidence."]}, "run_times": {"this_property": ["r²SCAN single point with band energies, 3 runs (16 atoms, 432 k-points, spin-polarised): from 48 s (bands at 58 k-points) to 2.0 min (bands at 320 k-points) on 16 vCPUs (AMD EPYC), summing to 3.9 min.", "BoltzTraP2, band interpolation and Boltzmann transport, 2 runs (16 atoms, 36 bands): 8 s (58 irreducible k-points) and 9 s (125 irreducible k-points) on 4 vCPUs (AMD EPYC).", "Together these used 63 vCPU-minutes."]}}